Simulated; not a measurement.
{"formula": "Y2ZrP3", "space_group": "I4/mmm", "property": "orbital make-up of the electronic states", "method": {"name": "r²SCAN, with Löwdin's projections of the states", "program": "our DFT code", "known_error": "In our tests on 61 crystals, our DFT code and VASP agreed within 0.05 eV on a centre and 1 point on a share nine times in ten, but another choice of orbitals often changes a share by 10 to 60% of itself, and typically moves a centre by 0.1 eV, or by 0.3 for an early metal's d and 0.7 for a metal's p."}, "notes": ["Our DFT code projects the states on free atoms' orbitals, made orthogonal by Löwdin's method, and our own script averages over energy, so counts and shares are approximate.", "A shell's centre is the mean energy of the middle 80% of its filled states, over all its element's atoms, and its marks are the means around their 10% and 90% points. Its count includes its share of the bonds, so a formally empty shell has one too.", "Energies are from the Fermi level, and states are counted down to −17 eV. A shell may have gaps between its marks, so its centre is a mean and needn't be a level. Weight in a distant band can pull a mark far out, and the centre too.", "Densities of states are of both spins, and are converged to about 5%, except beside narrow peaks and in dips. Those at the Fermi level are averaged over about 0.1 eV, so beside a steep edge they take in its tail.", "The rest of the states lies in shells that aren't named, such as most elements' outer s, or in no orbital, as between the atoms. Most metals' empty p shells aren't projected on, so their neighbours' counts and shares take in part of that weight.", "The d shell of Y is wide enough to take in part of the neighbours' states, so its weight in the filled states and at the Fermi level can be too high."], "structure": {"cell": {"a": 3.92, "c": 16.563}, "sites": [["Y", "4e", 0, 0, 0.3335], ["Zr", "2a", 0, 0, 0], ["P", "2b", 0, 0, 0.5], ["P", "4e", 0, 0, 0.1615]], "relaxed_in": "r²SCAN", "starting_structure": "a calculated one from the Alexandria database"}, "values": {"filled_shells": {"Y 4d": {"electrons_per_atom": 2.1, "centre_eV": null, "lower_mark_eV": null, "upper_mark_eV": -1.4}, "Zr 4d": {"electrons_per_atom": 2.8, "centre_eV": null, "lower_mark_eV": null, "upper_mark_eV": -0.8}, "P 3p": {"electrons_per_atom": 3.9, "centre_eV": -3.22, "lower_mark_eV": -4.6, "upper_mark_eV": -1.9}}, "states_at_the_fermi_level_per_eV_per_atom": 0.25, "mean_states_per_eV_per_atom_in_ranges_from_the_fermi_level": {"−1.5 to 0 eV": 0.15, "−0.3 to 0 eV": 0.22, "0 to 0.3 eV": 0.28, "0 to 1.5 eV": 0.49}, "shares_at_the_fermi_level_percent": {"Zr 4d": 42, "Y 4d": 34, "P 3p": 19, "the rest": 6}, "states_at_the_fermi_level_per_eV_per_atom_of_its_element": {"Y 4d": 0.26, "Zr 4d": 0.63, "P 3p": 0.097}}, "ground_state": {"method": "r²SCAN", "program": "our DFT code", "energy_above_hull_meV_per_atom": 41, "magnetic_order": "none"}, "notes_on_the_results": {"notes": ["Part of Y 4d lies far down, among the s bands, which pull its lower mark down to −9.8 eV, and can pull its centre too, which comes out at −3.65 eV, so neither is given as a value.", "Part of Zr 4d lies far down, among the s bands, which pull its lower mark down to −7.7 eV, and can pull its centre too, which comes out at −3.26 eV, so neither is given as a value.", "Within 1.5 eV of the Fermi level the density of states, per eV and atom and averaged over about 0.1 eV, is highest (0.76) at the upper end of that range. Within 1.5 eV of the Fermi level it is lowest (0.10) at −1.00 eV."]}, "run_times": {"this_property": ["Our DFT code, r²SCAN single point with density of states (6 atoms, 9×9×9 k-mesh, 17×17×17 k-mesh for the density of states): 14 s on 16 vCPUs (AMD EPYC)."]}}